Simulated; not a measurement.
{"formula": "Cs2KTlAs2", "space_group": "Ibam", "property": "relaxed structure and formation energy", "method": {"name": "r²SCAN+rVV10", "program": "dft"}, "notes": ["A learned potential took the relaxation's first steps, and DFT finished it. No distortion of lower symmetry was looked for, except any that an order of spins or orbitals brings, so the crystal may be unstable against one.", "The values with spin–orbit coupling rest on a further run, with no atom moved. All the others leave it out.", "The hull is built from a list of measured and predicted phases of these elements, in the same method. Most of those were relaxed by a learned potential and then loosely by DFT, which in a few left the potential's cell as it was.", "Without spin–orbit coupling, which lowers free atoms of Tl, Pb, Bi and Po, the cohesive energy is too high.", "The formation energy is relative to bcc Cs, bcc K, hcp Tl and grey As.", "Our list of phases has no other structure of this formula, so none was compared.", "Without spin–orbit coupling, a narrow gap in r²SCAN+rVV10 of a compound of Sb, Te, Hg or Tl can be too wide as well as too narrow."], "structure": {"cell": {"a": 7.551, "b": 16.132, "c": 7.224}, "sites": [["Cs", "8j", 0.2489, 0.3261, 0], ["K", "4a", 0, 0, 0.25], ["Tl", "4b", 0.5, 0, 0.25], ["As", "8j", 0.1993, 0.5956, 0]], "relaxed_in": "r²SCAN+rVV10", "before_relaxation": {"source": "a calculated one from the Open Quantum Materials Database", "space_group": "Ibam", "cell": {"a": 7.774, "b": 16.481, "c": 7.375}, "sites": [["Cs", "8j", 0.2331, 0.3251, 0], ["K", "4a", 0, 0, 0.25], ["Tl", "4b", 0.5, 0, 0.25], ["As", "8j", 0.1992, 0.594, 0]]}}, "values": {"formation_energy_eV_per_atom": -0.522, "energy_above_hull_meV_per_atom": 0, "cohesive_energy_eV_per_atom": 2.35, "band_gap_eV": 0.8, "gap_is_direct": false, "least_direct_gap_eV": 0.91, "density_g_per_cm3": 4.98, "volume_Å3_per_atom": 36.67, "magnetic_order": "none", "formation_energy_with_spin_orbit_eV_per_atom": -0.525, "band_gap_with_spin_orbit_eV": 0.76, "least_direct_gap_with_spin_orbit_eV": 0.87, "dimensions_of_bonding": 3, "is_polar": false, "nearest_neighbours_Å": {"Tl–As": 2.81, "K–As": 3.29, "Cs–As": 3.61}, "neighbours": {"Cs": "6 As (4 at 3.61 to 3.84 and 2 at 4.35 to 4.36 Å), 2 Tl at 3.83 Å, 2 K at 3.84 Å and 2 Cs at 4.37 Å", "K": "4 As at 3.29 Å [KAs₄ tetrahedron, angles 93 to 124°]", "Tl": "4 As at 2.81 Å [TlAs₄ tetrahedron, angles 100 to 115°]", "As": "2 Tl at 2.81 Å (80° apart), 2 K at 3.29 Å and 6 Cs (4 at 3.61 to 3.84 and 2 at 4.35 to 4.36 Å)"}, "shortest_distances_of_other_pairs_Å": {"K–K": 3.61, "Tl–Tl": 3.61, "K–Tl": 3.78}, "lowest_mixture_of_other_formulas": [{"formula": "Cs2TlAs", "space_group": "P2_1/m", "share_of_atoms": 0.667, "formation_energy_eV_per_atom": -0.475, "structure_is_by_analogy": true}, {"formula": "KAs", "space_group": "P2_12_12_1", "share_of_atoms": 0.333, "formation_energy_eV_per_atom": -0.592, "structure_is_from": "the Materials Project"}], "energy_above_that_mixture_meV_per_atom": -8}, "notes_on_the_results": {"notes": ["Through its 4 As, Tl shares edges with 2 Tl. That count leaves out Cs and K.", "The relaxed crystal is itself among the listed phases, one from Alexandria.", "No moments survive from a start with parallel spins.", "The band gap is indirect, from the zone-boundary point k = (0, 1, 0) to Γ. The least direct gap lies at Γ. Here k is in the reciprocal axes of the conventional cell."], "on_the_method": {"known_error": "On compounds with a large volume per atom in our tests, it missed measured formation enthalpies by 0.06 eV per atom and volumes by 1.7% on average. Its competing phases and elements may have used any of our builds. Put on one zero, their energies agreed within 0.13 meV per atom in nine of ten, but about one magnetic run in fifty ended in another state."}}, "run_times": {"relaxation_and_ground_state": ["The learned potential PET-MAD, first guess at the structure, which DFT may not use (12 atoms): 16 s on 4 vCPUs (AMD EPYC).", "r²SCAN+rVV10 single point, 2 runs (12 atoms): 14 s (32 k-points) and 18 s (24 k-points, spin-polarised) on 4 vCPUs (Intel Xeon).", "r²SCAN+rVV10 relaxation, 2 runs (12 atoms): 9 s (96 k-points, 2 steps) and 13 s (48 k-points, 6 steps) on 16 vCPUs (Intel Xeon).", "r²SCAN+rVV10 single point with band energies (12 atoms, 48 k-points, bands at 54 k-points): 7 s on 16 vCPUs (AMD EPYC).", "r²SCAN+rVV10 single point with band energies (12 atoms, 48 k-points, bands at 8 k-points): 17 s on 4 vCPUs (Intel Xeon).", "r²SCAN+rVV10+SOC single point with band energies (12 atoms, 32 k-points, bands at 11 k-points): 7 s on 16 vCPUs (AMD EPYC).", "Together these used 14 vCPU-minutes."]}}